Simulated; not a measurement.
{"formula": "CaRh2Zn9", "space_group": "I4_1/amd", "property": "optical response and colour of a metal", "method": {"name": "r²SCAN", "program": "dft", "known_error": "In our tests on 21 metals, its reflectance near 633 nm missed the measured one by 4 percentage points in the median, but by 19 to 28 in copper, TiN and AuAl₂, and in an earlier test by 38 in VN."}, "notes": ["The spectrum is that of independent particles, without local fields or spin–orbit coupling. The free electrons' damping isn't calculated, but taken as 0.1 eV. The transitions between bands are smeared by 0.1 eV, and their lifetimes, which would smooth peaks and dips, are left out.", "A reflectance is a flat surface's at normal incidence, and the colour is that of its mirror reflection in daylight. They and ε are means over polarisations. The film is free-standing and has that mean ε, and the sunlight is AM1.5G. The sphere is far smaller than the wavelength, and a value for a range is a mean over photon energy.", "The lowest plasmon is taken as the first energy at which ε₁ rises through zero with an ε₂ under 2, or under 5 if that zero is sharp. The strongest peak of energy loss can lie far higher. Over 8 eV ε₁ often grazes zero, so the plasmon can be many eV wide, and another zero could have counted. Its energy hasn't been tested against measurement."], "values": {"unscreened_plasma_energy_of_free_electrons_eV": 3.74, "least_unscreened_plasma_energy_over_polarisations_eV": 3.63, "polarisation_of_plasmon_and_onset": "none, as they are those of the mean ε", "lowest_plasmon_eV": 12.67, "interband_onset_eV": null, "reflectance_percent": {"450 nm": 59, "550 nm": 60, "633 nm": 63, "650 nm": 64}, "permittivity_at_633_nm": {"ε1": -8.8, "ε2": 16}, "interband_ε2": {"0.5 eV": 137, "0.75 eV": 81, "1 eV": 47, "1.25 eV": 28, "1.5 eV": 23, "2 eV": 16, "3 eV": 12, "5 eV": 4.9}, "plasmonic_quality_−ε1/ε2_at_633_nm": 0.54, "colour_CIELAB": {"L*": 82, "a*": 0, "b*": 2, "C*": 2}, "sunlight_absorbed_by_an_opaque_piece_percent": 31, "daylight_through_a_10_nm_film_percent": 25, "width_of_hyperbolic_range_eV": 0.0, "absorption_of_a_small_sphere_in_water_um2_per_um3": {"400 to 700 nm": 18, "700 to 1350 nm": 4.0}, "mean_interband_ε2_from_800_to_2500_nm": 56}, "structure": {"origin_choice": 2, "cell": {"a": 10.42, "c": 6.889}, "sites": [["Ca", "4a", 0, 0.75, 0.125], ["Rh", "8d", 0, 0, 0.5], ["Zn", "4b", 0, 0.25, 0.375], ["Zn", "32i", 0.1219, 0.0419, 0.1834]], "relaxed_in": "r²SCAN", "starting_structure": "a calculated one from the Alexandria database"}, "ground_state": {"method": "r²SCAN", "program": "dft", "energy_above_hull_meV_per_atom": 22, "magnetic_order": "none"}, "notes_on_the_results": {"notes": ["The free electrons' plasma energy is 3.74 eV (3.6 across c and 3.9 along c). With the transitions between bands, the lowest plasmon lies at 12.67 eV, where the mean ε₁ rises through zero and ε₂, with the free electrons' part, is 1.1.", "The mean ε₂ of the transitions between bands is already over 1 at 0.3 eV, the lowest energy that is looked at, so no onset is given. A clear window, in which it stays under 1 just above the plasmon, is looked for only where the plasmon lies under 5 eV.", "At 633 nm, depending on the polarisation, it reflects 66% across c and 57% along c, a contrast of 10 points by the unrounded values.", "The absorption of a small sphere of it in water has no strong, clear peak between 0.5 and 5 eV, but rises to 98 μm² per μm³ by 5 eV. The sphere's plasmon needs ε₁ near −3.5 and a small ε₂."]}, "run_times": {"this_property": ["r²SCAN single point with independent-particle optics (24 atoms, 180 k-points, 90-point k-mesh for the optics, 298 bands, k·p interpolation between the k-points): 45 s on 16 vCPUs (AMD EPYC)."]}}